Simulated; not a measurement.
{"formula": "MnPd4Sn", "space_group": "C2/m", "property": "magnetocrystalline anisotropy and orbital moments", "method": {"name": "r²SCAN with spin–orbit coupling, in the projected form, by second variation, summed by tetrahedra", "program": "dft", "known_error": "On 20 ferromagnetic metals in our tests, given their measured structures and orders, it had the measured easy direction for 16 and the anisotropy constant within a factor of two for 10, but another order can reverse its sign. r²SCAN has no unique form for spins that can tilt. On 60 random magnets with small cells, in the DFT code but with smearing, older PAW data and coarser k-meshes, the spin–orbit part in its multicollinear form, which we trust less, differed from the projected form's by a median of 21%, and had the other sign for 6. In the projected form, second variation came within 10% of self-consistent runs for 56 of the 58 of those that had both."}, "notes": ["The anisotropy is for 0 K, and includes the dipolar energy. We haven't tested the orbital moments against measurements.", "An element's sites are numbered as they come in the structure.", "The remaining notes are on the crystal's structure and ground state.", "r²SCAN can give a metal moments that are too large, or that the real one lacks, and can choose the wrong order."], "caution": "The crystal's structure or ground state is in some doubt; see the notes after the results.", "structure": {"cell": {"a": 4.704, "b": 8.752, "c": 4.705, "beta": 102.97}, "sites": [["Mn", "2a", 0, 0, 0], ["Pd", "4g", 0, 0.3377, 0], ["Pd", "4h", 0, 0.1607, 0.5], ["Sn", "2d", 0, 0.5, 0.5]], "relaxed_in": "r²SCAN", "starting_structure": "a calculated one from the Alexandria database"}, "values": {"anisotropy_constant_MJ_per_m3": 0.32, "anisotropy_energy_meV_per_magnetic_atom": 0.19, "easy_axis": "[0.84 1 0.35]", "hard_axis": "[0.13 −0.08 1]", "direction_is_clear_of_the_k_point_error": true, "orbital_moments_μB": {"spins along [0.84 1 0.35]": {"Mn": 0.015, "Pd1": 0.006, "Pd2": 0.005}, "spins along [1 −0.22 0.03]": {"Mn": 0.016, "Pd1": 0.005, "Pd2": 0.003}}}, "ground_state": {"method": "r²SCAN", "program": "dft", "energy_above_hull_meV_per_atom": 50, "magnetic_order": "antiferromagnetic"}, "notes_on_the_results": {"notes": ["In the calculated order, spins are opposed in all of the Mn–Mn pairs at 4.70 Å and in half at 4.97 Å. The real crystal's pattern can be another.", "Spin–orbit coupling is added to the collinear state by second variation. In r²SCAN the spin moments within atomic spheres are Mn ±4.17, Pd1 ±0.03 μB.", "The easiest direction is [0.84 1 0.35]. Spins along [1 −0.22 0.03] cost 0.191 meV per magnetic atom more, and along [0.13 −0.08 1], the hardest, 0.232. The barrier between the first two is K = 0.325 MJ/m³, to within about 0.010 from the k-points and how they are summed. The order has less symmetry than the crystal, and this is for the domain whose spins are reversed by the shortest step along [1 −1 0] and kept by that along [110].", "In meV per magnetic atom, the energy along [1 −0.22 0.03] less that along [0.84 1 0.35] is made of +0.166 from spin–orbit coupling in second variation with smearing, −0.003 from removing the smearing and +0.028 from the dipolar fields between the atoms (without a sample's shape). Half the change in each element's spin–orbit energy is Mn −0.060, Pd +0.216, Sn +0.001. That splits what two elements cause together equally between them, and would add up to the first part if second order were exact.", "Orbital moments are means over a site's atoms, projected on orthogonalised (Löwdin) atomic orbitals, in second variation, and positive where parallel to the atom's spin.", "The dipolar part is summed over the spin density of the run without spin–orbit coupling. It leaves out each atom's field on itself, taking an atom to be all the points that lie nearest to it.", "In its projected form, r²SCAN sees the spin density only along the direction that is being tested, so a tilt of the spins away from that direction has no exchange field.", "The finest k-mesh has 1,920 points. The directions' energies are summed on it by tetrahedra, which have no smearing but converge more slowly with the k-mesh. The density, the spin and orbital moments and the elements' shares have a Gaussian smearing of 0.1 eV. The PAW data and the cutoff, of 528 eV, are the defaults of the DFT code.", "The remaining notes are on the crystal's structure and ground state.", "In its magnetic order, a distortion strains the crystal by up to 0.5%, which is averaged out in the structure that is given."]}, "run_times": {"this_property": ["r²SCAN single point (12 atoms, 240 k-points, spin-polarised): 36 s on 8 vCPUs (Intel Xeon).", "NumPy and SciPy, dipolar sum over the spin density: 3 s on 8 vCPUs (Intel Xeon).", "r²SCAN single point with force-theorem magnetic anisotropy, continued from the converged state (12 atoms, 240 k-points, 1,920-point k-mesh for the non-self-consistent bands, spin-polarised): 10 min on 8 vCPUs (Intel Xeon).", "Together these used 88 vCPU-minutes."]}}